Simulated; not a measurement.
{"formula": "Rb2Pb2BiSb", "space_group": "P3m1", "property": "refractive index and optical absorption", "method": {"name": "r²SCAN+rVV10 by independent particles, moved to HSE06's gap, without excitons, local fields, phonons or spin–orbit coupling", "program": "dft", "known_error": "In our test on PbTe, whose gap spin–orbit coupling nearly closes, this method falsely made it a solar cell of 28% efficiency."}, "notes": ["The onsets share the error of HSE06's gap. In our tests on 56 compounds of Tl, Pb or Bi, HSE06 without spin–orbit coupling missed the measured gap by 0.5 eV on average, and was usually too wide.", "Coordinates of k are in the reciprocal axes of the conventional cell.", "The remaining notes are on the crystal's structure and ground state.", "Without spin–orbit coupling, the gap in r²SCAN+rVV10 of a compound of Pb, Bi or Po can be far wider than the real one, as it is in PbTe and Bi₂Te₃.", "With spin–orbit coupling a gap in r²SCAN+rVV10 is usually too narrow, so it needn't be nearer the real one than the gap without."], "caution": "Some of these results are doubtful; see the notes after them.", "structure": {"cell": {"a": 4.618, "c": 13.178}, "sites": [["Rb", "1a", 0, 0, 0], ["Rb", "1b", "1/3", "2/3", 0.4944], ["Pb", "1c", "2/3", "1/3", 0.2913], ["Pb", "1c", "2/3", "1/3", 0.7956], ["Bi", "1a", 0, 0, 0.6821], ["Sb", "1b", "1/3", "2/3", 0.1841]], "relaxed_in": "r²SCAN+rVV10", "starting_structure": "a calculated one from the Open Quantum Materials Database"}, "values": {"refractive_index_at_long_wavelengths": 3.66, "electronic_permittivity": 13.4, "refractive_index_at_589_nm": 3.65, "refractive_index_at_589_nm_by_polarisation": {"across c": 4.01, "along c": 2.83}, "birefringence_at_long_wavelengths": 0.679, "birefringence_at_589_nm": 1.183, "abbe_number": null, "onset_of_direct_absorption_at_1_per_μm_eV": 0.68, "onset_above_band_gap_eV": 0.15, "onset_of_direct_absorption_at_10_per_μm_eV": 1.38, "direct_absorption_at_589_nm_per_μm": 34, "efficiency_of_an_ideal_solar_cell_0.5_μm_thick_by_direct_absorption_percent": 14.7}, "ground_state": {"method": "r²SCAN+rVV10", "program": "dft", "energy_above_hull_meV_per_atom": 16, "magnetic_order": "none"}, "notes_on_the_results": {"notes": ["Spin–orbit coupling takes much of HSE06's gap, so this spectrum, which lacks it, may be far from the real one.", "Every transition is moved up by 0.09 eV, which makes the least direct gap 0.68 eV, as in HSE06. The band gap in HSE06 is 0.53 eV, and without phonons nothing is absorbed between the two.", "The transition across r²SCAN+rVV10's least direct gap, at a point near k = (0.06, 0.01, 0), is allowed: its Kane energy 2|p|²/m is 1.96 eV, as a mean over polarisations (1.9 across c and 2.0 along c).", "Up to 8 eV, the mean ε₂, smoothed by 0.1 eV, has peaks of 16 at 3.2 eV and 2.2 at 6.6 eV.", "Light of 589 nm lies above the direct gap, so the index there is the real part of a complex one, which we haven't tested and which can change fast with the wavelength. The mean index doesn't rise from 656 nm to 486, where it is 3.78 and 3.43, so it has no Abbe number.", "Sunlight (AM1.5G) offers 66.0 mA/cm² above the band gap of 0.53 eV, of which a film 500 nm thick on a mirror, with no reflection at its front, absorbs 60.9 by direct transitions. With only the radiative loss of a perfect absorber with that gap, a film's efficiency would be 14.7%.", "Spin–orbit coupling, which is left out, leaves little or no band gap, and may move the onsets too. A solar cell's efficiency could be far from this one."]}, "run_times": {"this_property": ["HSE06 single point with band energies (6 atoms, 72 k-points, bands at 3 k-points): 43 s on 16 vCPUs (Intel Xeon).", "r²SCAN+rVV10 single point with independent-particle optics (6 atoms, 144 k-points, 79 bands, k·p interpolation between the k-points): 35 s on 4 vCPUs (Intel Xeon).", "r²SCAN+rVV10 single point with independent-particle optics (6 atoms, 144 k-points, 1 k-point for the optics, 12 empty bands): 27 s on 4 vCPUs (Intel Xeon).", "Together these used 16 vCPU-minutes."]}}